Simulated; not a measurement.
{"material": "amorphous Al₁O₀.₃₃N₀.₇₈ on 3C-SiC", "family": "amorphous insulators on silicon, germanium and other cubic channels", "design": {"channel": "3C-SiC", "host": "Al", "guest": null, "share": 0.1, "nitrogen": 0.7}, "what": "one periodic stack of amorphous Al₁O₀.₃₃N₀.₇₈ and 3C-SiC(001), with two interfaces", "formula": "Al56C60N54O23Si70", "method": "A stack is periodic, with two abrupt interfaces on 3C-SiC(001), and has no native oxide, interlayer, hydrogen or fixed charge. Both of the channel's faces end in Si. The insulator has just enough extra anions to take the electrons of the faces' cut bonds. The insulator was melted and quenched between the faces by the learned potential PET-MAD, with every mass set to 25 u, under restraints that keep the channel whole, its back bonds free of anions, the anions apart and the film unpolarised. Then r²SCAN relaxed it for up to about eight steps at one k-point, with the channel's inner planes held, and lined up the two sides by the potentials at their atoms. The insulator's edges are medians over 6 cells of the glass alone, which PET-MAD quenched and r²SCAN relaxed. They are from PBE0 with 1/ε∞ of exact exchange, in one snapshot of PET-MAD's zero-point and 300 K vibrations. The channel's edges are HSE06's at r²SCAN's lattice, with the valence edge raised as spin–orbit coupling raises r²SCAN's. The code is our DFT code, but for the channel's lattice and spin–orbit shift and the glass's ε∞, which are VASP's.", "check_against_measurements": {"summary": "This method failed its check, against internal photoemission from one group on 12 channels and photoemission from seven groups on silicon. Between channels, a change in the insulator's conduction edge over the channel's valence edge was 0.68 eV off (root mean square), where 0.5 was allowed and predicting no change gives 0.70. A change of insulator was 0.69 eV off for electrons, against 0.64, and 0.87 for holes, against 0.92. Without silica, both were about twice as far off as predicting no change. Against internal photoemission, the conduction edges of insulators other than silica lay 0.5 eV too low on silicon, on average, and 0.5 eV too high on germanium. Barriers for holes were 0.7 eV too high on average, and Al₂O₃'s and HfO₂'s on silicon 0.9 to 2.3 eV too high. Nine of the alloy channels weren't compared, SiGe among them. The channel's gap, which the barrier for electrons subtracts, is unchecked, as are the density, the permittivity and the bonds.", "properties": {}}, "caveats": ["The potential feels no long-range field, and it sets where the ions near the interface end up, and so the interface's dipole. Melting eight pairs again in r²SCAN moved their mean barriers by up to 0.7 eV, and the standard errors leave that out.", "A stack has a gap if r²SCAN gives it over 0.3 eV at its one k-point. The others are averaged in, and the mean is unsound if they are the majority.", "By our own rule, a cell is partly crystallised if its cations' strongest Bragg peak is over half a perfect crystal's. Glassy ones have 0.15 to 0.4 of it, and some lie between.", "The hybrid's gaps of these glasses can miss those of real films by about 2 eV either way. Silica's is 9.9 eV against a measured 8.9 (Afanas'ev and Stesmans, 2000)."], "this_stack": {"electron_barrier_ev": 1.793, "hole_barrier_ev": 0.349, "r2scan_gap_at_one_k_point_ev": 1.274}, "mean_of_all_stacks": {"electron_barrier_ev": 1.526, "hole_barrier_ev": 0.616, "percent_with_a_gap": 100.0}, "partly_crystallised": false, "strongest_bragg_peak_of_the_cations": 0.251, "mean_atom_of_the_channel_faces": {"bonds_to_insulator_anions": 2.0, "bonds_to_insulator_cations": 0.0, "bonds_along_the_face": 0.0, "share_with_under_four_bonds": 0.0}, "largest_force_left_ev_angstrom": 0.099, "quench_ps": 13.8, "structure_from_learned_potential": {"lattice_angstrom": [[8.708, 4.354, 0.0], [-4.354, 8.708, 0.0], [0.0, 0.0, 31.556]], "sites_fractional": [["Si", 0.0038, 0.0028, 0.4124], ["Si", 0.3094, 0.1021, 0.4159], ["Si", 0.2032, 0.3993, 0.4122], ["Si", 0.4972, 0.4969, 0.4095], ["Si", 0.4018, 0.8014, 0.4133], ["Si", 0.6921, 0.8938, 0.413], ["Si", 0.599, 0.1968, 0.4153], ["Si", 0.894, 0.2947, 0.4122], ["Si", 0.8124, 0.6009, 0.4147], ["Si", 0.0969, 0.6982, 0.4155], ["C", 0.251, 0.2473, 0.3796], ["C", 0.3487, 0.95, 0.3801], ["C", 0.4479, 0.6512, 0.3785], ["C", 0.554, 0.3468, 0.3789], ["C", 0.649, 0.0464, 0.3795], ["C", 0.7548, 0.7479, 0.3801], ["C", 0.8516, 0.4496, 0.3802], ["C", 0.9512, 0.1483, 0.3782], ["C", 0.0508, 0.8494, 0.3806], ["C", 0.1488, 0.5513, 0.3801], ["Si", 0.1019, 0.1993, 0.3445], ["Si", 0.2008, 0.9003, 0.3451], ["Si", 0.2987, 0.6, 0.3444], ["Si", 0.4011, 0.2987, 0.3448], ["Si", 0.4992, 0.9996, 0.345], ["Si", 0.6011, 0.7005, 0.3447], ["Si", 0.7012, 0.3996, 0.3447], ["Si", 0.7982, 0.098, 0.3447], ["Si", 0.9012, 0.8003, 0.3448], ["Si", 0.0, 0.5003, 0.3448], ["C", 0.15, 0.05, 0.3105], ["C", 0.45, 0.15, 0.3105], ["C", 0.35, 0.45, 0.3105], ["C", 0.65, 0.55, 0.3105], ["C", 0.55, 0.85, 0.3105], ["C", 0.85, 0.95, 0.3105], ["C", 0.75, 0.25, 0.3105], ["C", 0.05, 0.35, 0.3105], ["C", 0.95, 0.65, 0.3105], ["C", 0.25, 0.75, 0.3105], ["Si", 0.0, 0.0, 0.276], ["Si", 0.3, 0.1, 0.276], ["Si", 0.2, 0.4, 0.276], ["Si", 0.5, 0.5, 0.276], ["Si", 0.4, 0.8, 0.276], ["Si", 0.7, 0.9, 0.276], ["Si", 0.6, 0.2, 0.276], ["Si", 0.9, 0.3, 0.276], ["Si", 0.8, 0.6, 0.276], ["Si", 0.1, 0.7, 0.276], ["C", 0.25, 0.25, 0.2415], ["C", 0.35, 0.95, 0.2415], ["C", 0.45, 0.65, 0.2415], ["C", 0.55, 0.35, 0.2415], ["C", 0.65, 0.05, 0.2415], ["C", 0.75, 0.75, 0.2415], ["C", 0.85, 0.45, 0.2415], ["C", 0.95, 0.15, 0.2415], ["C", 0.05, 0.85, 0.2415], ["C", 0.15, 0.55, 0.2415], ["Si", 0.1, 0.2, 0.207], ["Si", 0.2, 0.9, 0.207], ["Si", 0.3, 0.6, 0.207], ["Si", 0.4, 0.3, 0.207], ["Si", 0.5, 1.0, 0.207], ["Si", 0.6, 0.7, 0.207], ["Si", 0.7, 0.4, 0.207], ["Si", 0.8, 0.1, 0.207], ["Si", 0.9, 0.8, 0.207], ["Si", 1.0, 0.5, 0.207], ["C", 0.15, 0.05, 0.1725], ["C", 0.45, 0.15, 0.1725], ["C", 0.35, 0.45, 0.1725], ["C", 0.65, 0.55, 0.1725], ["C", 0.55, 0.85, 0.1725], ["C", 0.85, 0.95, 0.1725], ["C", 0.75, 0.25, 0.1725], ["C", 0.05, 0.35, 0.1725], ["C", 0.95, 0.65, 0.1725], ["C", 0.25, 0.75, 0.1725], ["Si", 0.0, 0.0, 0.138], ["Si", 0.3, 0.1, 0.138], ["Si", 0.2, 0.4, 0.138], ["Si", 0.5, 0.5, 0.138], ["Si", 0.4, 0.8, 0.138], ["Si", 0.7, 0.9, 0.138], ["Si", 0.6, 0.2, 0.138], ["Si", 0.9, 0.3, 0.138], ["Si", 0.8, 0.6, 0.138], ["Si", 0.1, 0.7, 0.138], ["C", 0.25, 0.25, 0.1035], ["C", 0.35, 0.95, 0.1035], ["C", 0.45, 0.65, 0.1035], ["C", 0.55, 0.35, 0.1035], ["C", 0.65, 0.05, 0.1035], ["C", 0.75, 0.75, 0.1035], ["C", 0.85, 0.45, 0.1035], ["C", 0.95, 0.15, 0.1035], ["C", 0.05, 0.85, 0.1035], ["C", 0.15, 0.55, 0.1035], ["Si", 0.0989, 0.2034, 0.0688], ["Si", 0.1991, 0.9045, 0.0687], ["Si", 0.2993, 0.6016, 0.0683], ["Si", 0.3986, 0.3024, 0.0684], ["Si", 0.498, 0.0023, 0.0687], ["Si", 0.5987, 0.7027, 0.0682], ["Si", 0.6993, 0.4024, 0.069], ["Si", 0.7992, 0.1024, 0.0689], ["Si", 0.8983, 0.804, 0.0689], ["Si", 0.9993, 0.5027, 0.0684], ["C", 0.1477, 0.0556, 0.033], ["C", 0.4471, 0.1502, 0.0338], ["C", 0.3482, 0.4525, 0.0336], ["C", 0.6497, 0.552, 0.0337], ["C", 0.5464, 0.8559, 0.0326], ["C", 0.8482, 0.9531, 0.0333], ["C", 0.749, 0.2534, 0.0345], ["C", 0.0488, 0.3524, 0.0332], ["C", 0.9479, 0.6572, 0.0334], ["C", 0.2486, 0.7576, 0.0335], ["Si", 0.997, 0.0075, 0.9994], ["Si", 0.2966, 0.1119, 0.9984], ["Si", 0.1982, 0.4065, 0.9974], ["Si", 0.4979, 0.4991, 0.9986], ["Si", 0.3975, 0.7982, 0.9983], ["Si", 0.6944, 0.9109, 0.9982], ["Si", 0.5965, 0.2031, 0.9997], ["Si", 0.897, 0.3047, 0.0008], ["Si", 0.7976, 0.6061, 0.0004], ["Si", 0.1002, 0.7067, 0.9994], ["N", 0.1373, 0.4196, 0.8969], ["N", 0.6546, 0.0619, 0.9699], ["Al", 0.4846, 0.1133, 0.5082], ["N", 0.6521, 0.4666, 0.7038], ["Al", 0.0967, 0.2164, 0.4867], ["Al", 0.3468, 0.2233, 0.7505], ["Al", 0.6638, 0.8896, 0.858], ["O", 0.6564, 0.5229, 0.917], ["N", 0.5891, 0.7569, 0.5824], ["O", 0.5024, 0.3048, 0.5086], ["Al", 0.9349, 0.6984, 0.5069], ["Al", 0.9581, 0.2555, 0.7696], ["N", 0.4612, 0.1579, 0.5765], ["Al", 0.1542, 0.1575, 0.8252], ["Al", 0.6544, 0.601, 0.8393], ["N", 0.3212, 0.2402, 0.8086], ["Al", 0.4721, 0.6309, 0.5585], ["Al", 0.3384, 0.4335, 0.6291], ["N", 0.3059, 0.5516, 0.8347], ["Al", 0.1251, 0.4559, 0.8411], ["N", 0.9867, 0.2231, 0.669], ["Al", 0.1468, 0.7342, 0.561], ["Al", 0.3742, 0.4172, 0.4927], ["N", 0.8135, 0.4963, 0.8488], ["Al", 0.5775, 0.2857, 0.6908], ["Al", 0.9845, 0.9885, 0.5613], ["N", 0.135, 0.0421, 0.5955], ["N", 0.7535, 0.7404, 0.5047], ["O", 0.3201, 0.7145, 0.568], ["Al", 0.7634, 0.8024, 0.7685], ["Al", 0.641, 0.1135, 0.78], ["O", 0.3335, 0.9556, 0.9692], ["Al", 0.6961, 0.8683, 0.5439], ["N", 0.2942, 0.8373, 0.7864], ["O", 0.449, 0.4676, 0.5832], ["Al", 0.4101, 0.1366, 0.853], ["N", 0.1467, 0.0563, 0.4459], ["Al", 0.5931, 0.6851, 0.9311], ["Al", 0.2182, 0.6602, 0.6913], ["O", 0.3491, 0.0416, 0.7389], ["Al", 0.5917, 0.3481, 0.9155], ["N", 0.1349, 0.8482, 0.6947], ["Al", 0.8394, 0.3114, 0.8428], ["N", 0.7762, 0.2405, 0.7891], ["Al", 0.0074, 0.5803, 0.7596], ["N", 0.8673, 0.6473, 0.6481], ["O", 0.1098, 0.7613, 0.6158], ["O", 0.1868, 0.6054, 0.7432], ["N", 0.2464, 0.2543, 0.9689], ["O", 0.8486, 0.9591, 0.4389], ["N", 0.377, 0.6128, 0.6589], ["N", 0.0255, 0.5852, 0.5545], ["N", 0.5482, 0.7365, 0.8758], ["O", 0.8372, 0.8761, 0.5819], ["O", 0.2449, 0.7677, 0.4422], ["Al", 0.7901, 0.1873, 0.5531], ["Al", 0.3641, 0.6952, 0.8689], ["Al", 0.6052, 0.6827, 0.478], ["N", 0.7705, 0.2758, 0.8999], ["Al", 0.4581, 0.7881, 0.6273], ["N", 0.4569, 0.1409, 0.4435], ["Al", 0.8386, 0.4775, 0.9088], ["O", 0.1021, 0.5356, 0.6693], ["Al", 0.5463, 0.6124, 0.6852], ["N", 0.2292, 0.7564, 0.9014], ["O", 0.049, 0.3334, 0.438], ["N", 0.6471, 0.1211, 0.6643], ["O", 0.4726, 0.5859, 0.5041], ["N", 0.9456, 0.1407, 0.5153], ["O", 0.0818, 0.08, 0.7738], ["Al", 0.2116, 0.9291, 0.9197], ["N", 0.1645, 0.3756, 0.6062], ["N", 0.5434, 0.0222, 0.826], ["Al", 0.7816, 0.1063, 0.9262], ["O", 0.7136, 0.3359, 0.5681], ["N", 0.9416, 0.6507, 0.906], ["N", 0.4567, 0.655, 0.9705], ["N", 0.9451, 0.4205, 0.7343], ["N", 0.4422, 0.3011, 0.8833], ["Al", 0.7419, 0.7604, 0.6204], ["Al", 0.802, 0.0915, 0.4792], ["Al", 0.6476, 0.3816, 0.7661], ["N", 0.5625, 0.4874, 0.8038], ["Al", 0.231, 0.6669, 0.7949], ["N", 0.3517, 0.4531, 0.4368], ["N", 0.3359, 0.9954, 0.5165], ["O", 0.887, 0.1318, 0.5974], ["Al", 0.4173, 0.4013, 0.8303], ["N", 0.7978, 0.9463, 0.8971], ["Al", 0.8295, 0.5391, 0.6992], ["Al", 0.2015, 0.9165, 0.4877], ["N", 0.7636, 0.7636, 0.8232], ["N", 0.756, 0.235, 0.4415], ["Al", 0.1852, 0.9168, 0.6399], ["Al", 0.9466, 0.7949, 0.6871], ["Al", 0.08, 0.3629, 0.6955], ["N", 0.0537, 0.6178, 0.8134], ["Al", 0.4816, 0.1192, 0.632], ["N", 0.0269, 0.2976, 0.8229], ["Al", 0.5386, 0.3209, 0.5638], ["Al", 0.128, 0.5973, 0.9172], ["Al", 0.9106, 0.6587, 0.847], ["O", 0.8453, 0.9428, 0.6748], ["N", 0.957, 0.6472, 0.4461], ["O", 0.438, 0.2961, 0.6538], ["Al", 0.0718, 0.2098, 0.6177], ["N", 0.7438, 0.7545, 0.9678], ["N", 0.0446, 0.8733, 0.9642], ["O", 0.6503, 0.553, 0.4371], ["N", 0.6076, 0.7829, 0.6673], ["Al", 0.449, 0.9356, 0.7776], ["N", 0.0618, 0.8463, 0.521], ["N", 0.5492, 0.3486, 0.9725], ["Al", 0.3179, 0.0353, 0.5731], ["N", 0.6744, 0.0515, 0.5204], ["N", 0.2063, 0.349, 0.5083], ["N", 0.5512, 0.8298, 0.4417], ["Al", 0.8882, 0.8146, 0.9286], ["N", 0.1481, 0.5608, 0.9739], ["N", 0.3708, 0.954, 0.6296], ["N", 0.8762, 0.7009, 0.7339], ["O", 0.2329, 0.3123, 0.7183], ["N", 0.6409, 0.937, 0.7502], ["N", 0.2339, 0.0894, 0.8815], ["Al", 0.129, 0.4298, 0.5526], ["Al", 0.1922, 0.9473, 0.7476], ["Al", 0.8401, 0.1195, 0.6536], ["O", 0.8528, 0.4542, 0.973], ["Al", 0.662, 0.9466, 0.6921], ["O", 0.9345, 0.1542, 0.9716], ["Al", 0.2549, 0.278, 0.9102], ["Al", 0.0227, 0.5888, 0.6191], ["N", 0.5379, 0.24, 0.7455]]}, "structure_after_r2scan": {"lattice_angstrom": [[8.708, 4.354, 0.0], [-4.354, 8.708, 0.0], [0.0, 0.0, 31.556]], "sites_fractional": [["Si", 0.0044, 0.0016, 0.4127], ["Si", 0.3099, 0.1008, 0.4163], ["Si", 0.204, 0.3989, 0.4129], ["Si", 0.4978, 0.4962, 0.4097], ["Si", 0.4023, 0.8001, 0.4138], ["Si", 0.6924, 0.8922, 0.4135], ["Si", 0.5991, 0.196, 0.4159], ["Si", 0.8941, 0.2939, 0.4127], ["Si", 0.8132, 0.5997, 0.4149], ["Si", 0.0973, 0.6973, 0.4158], ["C", 0.2507, 0.2468, 0.38], ["C", 0.3489, 0.949, 0.3804], ["C", 0.4482, 0.6504, 0.3787], ["C", 0.5544, 0.3463, 0.3791], ["C", 0.6493, 0.0455, 0.38], ["C", 0.7551, 0.7472, 0.3803], ["C", 0.8518, 0.4485, 0.3803], ["C", 0.9514, 0.1476, 0.3787], ["C", 0.0512, 0.8486, 0.3808], ["C", 0.1494, 0.5505, 0.3804], ["Si", 0.1017, 0.1991, 0.3448], ["Si", 0.2009, 0.8999, 0.3453], ["Si", 0.2989, 0.5996, 0.3447], ["Si", 0.401, 0.2986, 0.3452], ["Si", 0.4994, 0.9994, 0.3454], ["Si", 0.6011, 0.7003, 0.345], ["Si", 0.7012, 0.3993, 0.3449], ["Si", 0.7985, 0.0977, 0.3451], ["Si", 0.9013, 0.8003, 0.3451], ["Si", 0.0004, 0.4999, 0.3451], ["C", 0.15, 0.05, 0.3105], ["C", 0.45, 0.15, 0.3105], ["C", 0.35, 0.45, 0.3105], ["C", 0.65, 0.55, 0.3105], ["C", 0.55, 0.85, 0.3105], ["C", 0.85, 0.95, 0.3105], ["C", 0.75, 0.25, 0.3105], ["C", 0.05, 0.35, 0.3105], ["C", 0.95, 0.65, 0.3105], ["C", 0.25, 0.75, 0.3105], ["Si", 0.0, 0.0, 0.276], ["Si", 0.3, 0.1, 0.276], ["Si", 0.2, 0.4, 0.276], ["Si", 0.5, 0.5, 0.276], ["Si", 0.4, 0.8, 0.276], ["Si", 0.7, 0.9, 0.276], ["Si", 0.6, 0.2, 0.276], ["Si", 0.9, 0.3, 0.276], ["Si", 0.8, 0.6, 0.276], ["Si", 0.1, 0.7, 0.276], ["C", 0.25, 0.25, 0.2415], ["C", 0.35, 0.95, 0.2415], ["C", 0.45, 0.65, 0.2415], ["C", 0.55, 0.35, 0.2415], ["C", 0.65, 0.05, 0.2415], ["C", 0.75, 0.75, 0.2415], ["C", 0.85, 0.45, 0.2415], ["C", 0.95, 0.15, 0.2415], ["C", 0.05, 0.85, 0.2415], ["C", 0.15, 0.55, 0.2415], ["Si", 0.1, 0.2, 0.207], ["Si", 0.2, 0.9, 0.207], ["Si", 0.3, 0.6, 0.207], ["Si", 0.4, 0.3, 0.207], ["Si", 0.5, 1.0, 0.207], ["Si", 0.6, 0.7, 0.207], ["Si", 0.7, 0.4, 0.207], ["Si", 0.8, 0.1, 0.207], ["Si", 0.9, 0.8, 0.207], ["Si", 1.0, 0.5, 0.207], ["C", 0.15, 0.05, 0.1725], ["C", 0.45, 0.15, 0.1725], ["C", 0.35, 0.45, 0.1725], ["C", 0.65, 0.55, 0.1725], ["C", 0.55, 0.85, 0.1725], ["C", 0.85, 0.95, 0.1725], ["C", 0.75, 0.25, 0.1725], ["C", 0.05, 0.35, 0.1725], ["C", 0.95, 0.65, 0.1725], ["C", 0.25, 0.75, 0.1725], ["Si", 0.0, 0.0, 0.138], ["Si", 0.3, 0.1, 0.138], ["Si", 0.2, 0.4, 0.138], ["Si", 0.5, 0.5, 0.138], ["Si", 0.4, 0.8, 0.138], ["Si", 0.7, 0.9, 0.138], ["Si", 0.6, 0.2, 0.138], ["Si", 0.9, 0.3, 0.138], ["Si", 0.8, 0.6, 0.138], ["Si", 0.1, 0.7, 0.138], ["C", 0.25, 0.25, 0.1035], ["C", 0.35, 0.95, 0.1035], ["C", 0.45, 0.65, 0.1035], ["C", 0.55, 0.35, 0.1035], ["C", 0.65, 0.05, 0.1035], ["C", 0.75, 0.75, 0.1035], ["C", 0.85, 0.45, 0.1035], ["C", 0.95, 0.15, 0.1035], ["C", 0.05, 0.85, 0.1035], ["C", 0.15, 0.55, 0.1035], ["Si", 0.0994, 0.2023, 0.0688], ["Si", 0.1996, 0.9034, 0.0688], ["Si", 0.2994, 0.6008, 0.0682], ["Si", 0.399, 0.3013, 0.0684], ["Si", 0.4985, 0.0011, 0.0688], ["Si", 0.5991, 0.7015, 0.0681], ["Si", 0.6998, 0.4013, 0.069], ["Si", 0.7996, 0.1015, 0.0689], ["Si", 0.8986, 0.8027, 0.0689], ["Si", 0.9997, 0.5018, 0.0683], ["C", 0.1482, 0.0538, 0.0337], ["C", 0.4475, 0.1483, 0.0345], ["C", 0.3487, 0.4513, 0.0342], ["C", 0.6507, 0.5505, 0.0342], ["C", 0.5467, 0.8544, 0.0332], ["C", 0.8486, 0.9516, 0.034], ["C", 0.7497, 0.2521, 0.0349], ["C", 0.0492, 0.3508, 0.0337], ["C", 0.9482, 0.656, 0.0339], ["C", 0.2489, 0.7566, 0.0341], ["Si", 0.998, 0.0046, 0.0003], ["Si", 0.2971, 0.1096, 0.9993], ["Si", 0.199, 0.4046, 0.9979], ["Si", 0.4989, 0.4975, 0.9993], ["Si", 0.3979, 0.7969, 0.9991], ["Si", 0.6952, 0.9085, 0.999], ["Si", 0.5969, 0.2009, 0.0005], ["Si", 0.8982, 0.3023, 0.0016], ["Si", 0.7984, 0.6044, 0.0009], ["Si", 0.1005, 0.7059, 0.9999], ["N", 0.1401, 0.4161, 0.8987], ["N", 0.6556, 0.0594, 0.9711], ["Al", 0.4858, 0.1082, 0.5091], ["N", 0.6567, 0.4577, 0.7052], ["Al", 0.0972, 0.2133, 0.4867], ["Al", 0.351, 0.2142, 0.7516], ["Al", 0.6678, 0.8845, 0.8586], ["O", 0.6598, 0.5195, 0.9206], ["N", 0.5896, 0.7508, 0.5837], ["O", 0.5051, 0.2989, 0.5096], ["Al", 0.9349, 0.6926, 0.5074], ["Al", 0.9592, 0.2501, 0.7717], ["N", 0.4626, 0.1514, 0.5775], ["Al", 0.1573, 0.1511, 0.8263], ["Al", 0.6568, 0.597, 0.8389], ["N", 0.3249, 0.2342, 0.81], ["Al", 0.4717, 0.6256, 0.5587], ["Al", 0.3416, 0.4273, 0.6299], ["N", 0.3084, 0.5453, 0.8365], ["Al", 0.1295, 0.4483, 0.8424], ["N", 0.9902, 0.2166, 0.6691], ["Al", 0.1446, 0.7288, 0.5613], ["Al", 0.3784, 0.4116, 0.4928], ["N", 0.8132, 0.4913, 0.8509], ["Al", 0.5814, 0.2774, 0.6915], ["Al", 0.986, 0.9825, 0.5617], ["N", 0.1383, 0.0338, 0.5963], ["N", 0.7539, 0.7353, 0.5054], ["O", 0.3157, 0.702, 0.5645], ["Al", 0.7692, 0.7947, 0.769], ["Al", 0.6443, 0.1068, 0.7809], ["O", 0.3347, 0.9536, 0.9707], ["Al", 0.6978, 0.8623, 0.5446], ["N", 0.3004, 0.8276, 0.7891], ["O", 0.4516, 0.4621, 0.5842], ["Al", 0.4139, 0.1322, 0.8538], ["N", 0.147, 0.0539, 0.4465], ["Al", 0.5942, 0.6817, 0.9318], ["Al", 0.2219, 0.6515, 0.692], ["O", 0.3531, 0.0319, 0.7412], ["Al", 0.5943, 0.3456, 0.9167], ["N", 0.1399, 0.8398, 0.6962], ["Al", 0.8408, 0.307, 0.8444], ["N", 0.7776, 0.2357, 0.791], ["Al", 0.0117, 0.5716, 0.7602], ["N", 0.8716, 0.6382, 0.649], ["O", 0.1153, 0.7516, 0.617], ["O", 0.1915, 0.5977, 0.7442], ["N", 0.2477, 0.2515, 0.9702], ["O", 0.8492, 0.9575, 0.4393], ["N", 0.3825, 0.6073, 0.66], ["N", 0.0249, 0.5789, 0.5551], ["N", 0.5512, 0.731, 0.8765], ["O", 0.8391, 0.8681, 0.5827], ["O", 0.2452, 0.766, 0.4426], ["Al", 0.7921, 0.1818, 0.554], ["Al", 0.3664, 0.6942, 0.8683], ["Al", 0.6067, 0.6789, 0.4781], ["N", 0.773, 0.2734, 0.9021], ["Al", 0.4658, 0.7824, 0.6299], ["N", 0.4566, 0.1404, 0.4441], ["Al", 0.8399, 0.475, 0.9102], ["O", 0.1064, 0.5258, 0.6705], ["Al", 0.5513, 0.6033, 0.6866], ["N", 0.2347, 0.7521, 0.903], ["O", 0.0486, 0.3326, 0.4386], ["N", 0.6507, 0.1127, 0.6652], ["O", 0.4797, 0.5781, 0.5046], ["N", 0.9469, 0.1385, 0.516], ["O", 0.0862, 0.0697, 0.7762], ["Al", 0.216, 0.9259, 0.9198], ["N", 0.1667, 0.3707, 0.6065], ["N", 0.5468, 0.0163, 0.8274], ["Al", 0.7825, 0.103, 0.9269], ["O", 0.7149, 0.3288, 0.57], ["N", 0.9437, 0.6469, 0.9074], ["N", 0.4584, 0.6541, 0.9719], ["N", 0.9496, 0.4112, 0.7357], ["N", 0.4455, 0.2969, 0.8845], ["Al", 0.7461, 0.7498, 0.6207], ["Al", 0.803, 0.0897, 0.4797], ["Al", 0.6499, 0.3751, 0.7664], ["N", 0.5646, 0.4832, 0.8036], ["Al", 0.2346, 0.6574, 0.7957], ["N", 0.3531, 0.4522, 0.4374], ["N", 0.3376, 0.9903, 0.5172], ["O", 0.8899, 0.1237, 0.5978], ["Al", 0.4208, 0.3965, 0.8308], ["N", 0.8005, 0.9428, 0.8984], ["Al", 0.8344, 0.5298, 0.6999], ["Al", 0.202, 0.913, 0.4882], ["N", 0.7685, 0.7588, 0.8241], ["N", 0.7566, 0.2339, 0.4422], ["Al", 0.1886, 0.9083, 0.6409], ["Al", 0.951, 0.7859, 0.6874], ["Al", 0.0837, 0.3528, 0.6966], ["N", 0.0569, 0.6087, 0.8144], ["Al", 0.4847, 0.1125, 0.6327], ["N", 0.0288, 0.2906, 0.8251], ["Al", 0.5401, 0.3148, 0.5646], ["Al", 0.1303, 0.5945, 0.9178], ["Al", 0.9138, 0.6509, 0.8479], ["O", 0.8507, 0.9356, 0.6762], ["N", 0.9578, 0.6452, 0.4463], ["O", 0.4415, 0.2894, 0.6546], ["Al", 0.0741, 0.2032, 0.6177], ["N", 0.7449, 0.7527, 0.9691], ["N", 0.0455, 0.8695, 0.966], ["O", 0.6509, 0.5512, 0.437], ["N", 0.6149, 0.7729, 0.6688], ["Al", 0.4544, 0.9268, 0.7792], ["N", 0.0609, 0.8423, 0.5214], ["N", 0.549, 0.3461, 0.9738], ["Al", 0.3212, 0.0271, 0.5739], ["N", 0.677, 0.0467, 0.5213], ["N", 0.2096, 0.3437, 0.5085], ["N", 0.5518, 0.8277, 0.4423], ["Al", 0.8902, 0.8108, 0.9295], ["N", 0.1488, 0.5591, 0.9751], ["N", 0.3747, 0.9464, 0.6308], ["N", 0.881, 0.6922, 0.7348], ["O", 0.2356, 0.3021, 0.7199], ["N", 0.6455, 0.9289, 0.7516], ["N", 0.2377, 0.0855, 0.8829], ["Al", 0.1339, 0.4265, 0.5528], ["Al", 0.1967, 0.9379, 0.7496], ["Al", 0.8444, 0.1113, 0.6541], ["O", 0.855, 0.4519, 0.9744], ["Al", 0.667, 0.9386, 0.6931], ["O", 0.936, 0.1513, 0.9732], ["Al", 0.2588, 0.2747, 0.911], ["Al", 0.0274, 0.5788, 0.62], ["N", 0.5418, 0.2316, 0.7463]]}, "definitions": "The barrier for holes is the channel's valence edge less the insulator's, and that for electrons is the insulator's conduction edge less the channel's. By our own rule, the glass's valence edge passes over one filled level for every 20 anions, which in oxides usually puts it 0.2 to 0.7 eV under the highest, and with nitrogen can put it further. Its conduction edge passes over up to as many empty levels that are spread over fewer than ten atoms.", "run_times": ["r²SCAN and HSE06 on the channel's crystal in our DFT code (8 atoms): 9 s on 16 vCPUs (AMD EPYC).", "melt, quench and vibrations of the glass with PET-MAD, 6 runs (135 atoms): 2,981 to 3,969 s each on 4 vCPUs (AMD EPYC).", "r²SCAN relaxation of the glass in our DFT code, 6 runs (135 atoms): 101 to 313 s each on 16 vCPUs (AMD EPYC, Intel Xeon).", "levels of the glass in our DFT code, once with HSE06 and twice with dielectric-dependent PBE0, 6 runs (135 atoms): 125 to 267 s each on 16 vCPUs (AMD EPYC).", "melt and quench of the insulator on the channel with PET-MAD, 10 runs (263 atoms): 1,132 to 1,681 s each on 16 vCPUs (AMD EPYC).", "r²SCAN relaxation of the stack in our DFT code, 10 runs (263 atoms): 69 to 194 s each on 16 vCPUs (AMD EPYC, Intel Xeon)."]}